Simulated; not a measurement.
{"formula": "La2RuAuN", "space_group": "P4/mmm", "property": "optical response and colour of a metal", "method": {"name": "r²SCAN", "program": "dft", "known_error": "In our tests on 21 metals, its reflectance near 633 nm missed the measured one by 4 percentage points in the median, but by 19 to 28 in copper, TiN and AuAl₂, and in an earlier test by 38 in VN."}, "notes": ["The spectrum is that of independent particles, without local fields or spin–orbit coupling. The free electrons' damping isn't calculated, but taken as 0.1 eV. The transitions between bands are smeared by 0.1 eV, and their lifetimes, which would smooth peaks and dips, are left out.", "A reflectance is a flat surface's at normal incidence, and the colour is that of its mirror reflection in daylight. They and ε are means over polarisations. The film is free-standing and has that mean ε, and the sunlight is AM1.5G. The sphere is far smaller than the wavelength, and a value for a range is a mean over photon energy.", "r²SCAN puts the filled d bands of Au too high, so any transitions from them begin too low, in a true metal by some tenths of an eV. r²SCAN misplaces the f levels of La, so the transitions from or to them are unreliable.", "The lowest plasmon is taken as the first energy at which ε₁ rises through zero with an ε₂ under 2, or under 5 if that zero is sharp. The strongest peak of energy loss can lie far higher. Over 8 eV ε₁ often grazes zero, so the plasmon can be many eV wide, and another zero could have counted. Its energy hasn't been tested against measurement."], "values": {"unscreened_plasma_energy_of_free_electrons_eV": 4.39, "least_unscreened_plasma_energy_over_polarisations_eV": 4.3, "polarisation_of_plasmon_and_onset": "none, as they are those of the mean ε", "lowest_plasmon_eV": 11.77, "interband_onset_eV": null, "reflectance_percent": {"450 nm": 48, "550 nm": 59, "633 nm": 60, "650 nm": 60}, "permittivity_at_633_nm": {"ε1": -4.2, "ε2": 19}, "interband_ε2": {"0.5 eV": 57, "0.75 eV": 23, "1 eV": 21, "1.25 eV": 23, "1.5 eV": 24, "2 eV": 18, "3 eV": 7.1, "5 eV": 7.5}, "plasmonic_quality_−ε1/ε2_at_633_nm": 0.23, "colour_CIELAB": {"L*": 81, "a*": -2, "b*": 10, "C*": 10}, "sunlight_absorbed_by_an_opaque_piece_percent": 43, "daylight_through_a_10_nm_film_percent": 30, "width_of_hyperbolic_range_eV": 0.0, "absorption_of_a_small_sphere_in_water_um2_per_um3": {"400 to 700 nm": 25, "700 to 1350 nm": 5.2}, "mean_interband_ε2_from_800_to_2500_nm": 26}, "structure": {"cell": {"a": 5.275, "c": 3.838}, "sites": [["La", "2e", 0, 0.5, 0.5], ["Ru", "1a", 0, 0, 0], ["Au", "1c", 0.5, 0.5, 0], ["N", "1b", 0, 0, 0.5]], "relaxed_in": "r²SCAN", "starting_structure": "a calculated one from the Alexandria database"}, "ground_state": {"method": "r²SCAN", "program": "dft", "energy_above_hull_meV_per_atom": 70, "magnetic_order": "none"}, "notes_on_the_results": {"notes": ["The free electrons' plasma energy is 4.39 eV (4.3 across c and 4.6 along c). The mean ε₁ first rises through zero at 1.20 eV, but with an ε₂ of 24 that is too damped to count as a plasmon. The lowest zero that is sharp, or has little loss, is the plasmon at 11.77 eV.", "Up to 8 eV, the mean ε₂ of the transitions between bands has local peaks of 59 at 0.5 eV and 8.4 at 5.5 eV. It is already over 1 at 0.3 eV, the lowest energy that is looked at, so no onset is given. A clear window, in which it stays under 1 just above the plasmon, is looked for only where the plasmon lies under 5 eV.", "At 633 nm, depending on the polarisation, it reflects 56% across c and 66% along c, a contrast of 10 points.", "Between 0.5 and 5 eV, a small sphere of it in water absorbs with its most prominent peak at 3.40 eV, where its cross-section for each volume is 47 μm² per μm³ and ε is −0.19 + 5.6i. The sphere's plasmon needs ε₁ near −3.5 and a small ε₂.", "From 0.87 eV to 1.88 eV, ε₁ is negative for one polarisation and positive for another, and that is the widest of several such stretches. But to count as hyperbolic it has to be larger in size than ε₂ in both, and no such range is 0.05 eV wide. Within that stretch it comes nearest at 1.24 eV, where ε is 8.4 + 19i across c and −16 + 34i along c."]}, "run_times": {"this_property": ["r²SCAN single point with independent-particle optics (5 atoms, 512 k-points, 93 bands, k·p interpolation between the k-points): 1.8 min on 4 vCPUs (Intel Xeon)."]}}